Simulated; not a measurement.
{"formula": "Ba3TiTa2O9", "space_group": "P-1", "property": "electric field gradients and quadrupole couplings", "method": {"name": "r²SCAN+U (U = 1.4 eV on Ti)", "program": "dft", "known_error": "In our tests on 74 crystals, none a known magnet or with a U, 83 quadrupole couplings lay typically 10% from the measured ones, but small ones can be far off, and in four salts with nearly degenerate d orbitals Fe's Mössbauer splittings were mostly 1.6 to 3 times too large."}, "notes": ["The gradients are for atoms at rest. Vzz is the tensor's principal value of largest size. A coupling is the size of eQVzz/h, for the isotope's tabulated quadrupole moment Q (Stone, IAEA, INDC(NDS)-0833, 2021). A site's number counts its element's sites in the structure's order.", "Spin–orbit coupling is left out, which can move the gradients at and beside Ta. In our tests it moved some heavy elements' by next to nothing, and Bi's in Bi₂Se₃ by over half.", "The gradients are those of the magnetic state, whose order, uneven filling of the orbitals or slight distortion can give a site a gradient or an asymmetry that the structure's symmetry forbids. Where it makes a site's atoms differ, the largest is given. An NQR line leaves out the hyperfine field of that order, which would split it.", "The remaining notes are on the crystal's structure and ground state.", "r²SCAN+U can choose the wrong magnetic order, or give one to a crystal that really has none.", "A U can give moments to a compound with one d electron that really has none, as it does the metal SrVO₃, and VO₂, whose ions really pair.", "With a U, an order of the d orbitals can distort a crystal far more than it really does."], "caution": "Some of these results are doubtful; see the notes after them.", "structure": {"cell": {"a": 5.787, "b": 5.792, "c": 7.114, "alpha": 90.23, "beta": 90.3, "gamma": 119.65}, "sites": [["Ba", "1a", 0, 0, 0], ["Ba", "2i", 0.3349, 0.671, 0.3369], ["Ti", "1b", 0, 0, 0.5], ["Ta", "2i", 0.3327, 0.6654, 0.8265], ["O", "1c", 0, 0.5, 0], ["O", "1d", 0.5, 0, 0], ["O", "1e", 0.5, 0.5, 0], ["O", "2i", 0.1701, 0.3418, 0.6755], ["O", "2i", 0.17, 0.8271, 0.6744], ["O", "2i", 0.3465, 0.174, 0.3243]], "relaxed_in": "r²SCAN+U (U = 1.4 eV on Ti)", "starting_structure": "a calculated one from the Open Quantum Materials Database"}, "values": {"sites": {"Ba1": {"Vzz_1e21_V_per_m2": -0.89, "asymmetry": 0.87, "isotope": "137Ba", "quadrupole_coupling_size_MHz": 5.06, "highest_NQR_line_MHz": 2.83}, "Ba2": {"Vzz_1e21_V_per_m2": 0.93, "asymmetry": 0.8, "isotope": "137Ba", "quadrupole_coupling_size_MHz": 5.31, "highest_NQR_line_MHz": 2.92}, "Ti": {"Vzz_1e21_V_per_m2": 4.22, "asymmetry": 0.96, "Vzz_axis": "at 50° to its shortest bond (to O)", "isotope": "49Ti", "quadrupole_coupling_size_MHz": 25.2, "highest_NQR_line_MHz": 4.87}, "Ta": {"Vzz_1e21_V_per_m2": 2.21, "asymmetry": 0.75, "isotope": "181Ta", "quadrupole_coupling_size_MHz": 169, "highest_NQR_line_MHz": 34.1}, "O1": {"Vzz_1e21_V_per_m2": 2.23, "asymmetry": 0.03, "isotope": "17O", "quadrupole_coupling_size_MHz": 1.38, "highest_NQR_line_MHz": 0.415}, "O2": {"Vzz_1e21_V_per_m2": 2.19, "asymmetry": 0.15, "isotope": "17O", "quadrupole_coupling_size_MHz": 1.36, "highest_NQR_line_MHz": 0.405}, "O3": {"Vzz_1e21_V_per_m2": 2.06, "asymmetry": 0.09, "isotope": "17O", "quadrupole_coupling_size_MHz": 1.28, "highest_NQR_line_MHz": 0.383}, "O4": {"Vzz_1e21_V_per_m2": 0.71, "asymmetry": 0.38, "isotope": "17O", "quadrupole_coupling_size_MHz": 0.437, "highest_NQR_line_MHz": 0.128}, "O5": {"Vzz_1e21_V_per_m2": 0.74, "asymmetry": 0.44, "isotope": "17O", "quadrupole_coupling_size_MHz": 0.461, "highest_NQR_line_MHz": 0.133}, "O6": {"Vzz_1e21_V_per_m2": 0.8, "asymmetry": 0.23, "isotope": "17O", "quadrupole_coupling_size_MHz": 0.494, "highest_NQR_line_MHz": 0.147}}}, "ground_state": {"method": "r²SCAN+U", "program": "dft", "energy_above_hull_meV_per_atom": 3, "magnetic_order": "antiferromagnetic"}, "notes_on_the_results": {"notes": ["At Ba1, Ba2, Ta, O1, O2, O3, O4, O5 and O6, a coarser mesh of k-points may change the gradient by up to a quarter, or by 0.04 × 10²¹ V/m² where it is small.", "Where the asymmetry is near 1, Vzz's sign and axis say little.", "The remaining notes are on the crystal's structure and ground state.", "The crystal's structure is within 0.1 Å of space group P-3m1.", "The crystal's relaxation began in space group P-3m1 with 15 atoms in the primitive cell, and didn't keep that symmetry.", "Against the structure on which the magnetic orders were first compared, the lowest one's relaxation strains the crystal by up to 1.0% and shifts atoms by up to 0.06 Å.", "The electrons with a U may settle in several states, and this is the lowest that a search found in this cell.", "The crystal comes out as a metal with its U, which suits insulators: a U favours moments, and an order of charges or orbitals that would open a gap can be missed."]}, "run_times": {"this_property": ["r²SCAN+U single point with electric field gradients, 2 runs (30 atoms, spin-polarised): 37 s (120 k-points) and 3.0 min (270 k-points) on 16 vCPUs (AMD EPYC)."]}}